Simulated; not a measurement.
{"formula": "HoBe13", "space_group": "Fm-3c", "property": "plasma frequency and Fermi velocity", "method": {"name": "r²SCAN", "program": "Our DFT code and BoltzTraP2 26.3.1", "known_error": "In our tests on 28 metals, its plasma frequencies missed the measured ones by 13% in the median and were mostly too high, most of all in the magnets Fe and FeSn, at 1.7 and 2.6 times the measured."}, "notes": ["BoltzTraP2 interpolated the bands from 511 irreducible k-points. The sums over the Fermi surface are at 300 K, without spin–orbit coupling. The plasma frequency is Drude's, unscreened. All electrons are taken to have one mean free path λ, which isn't calculated. Correlations that make electrons heavier are left out.", "The remaining notes are on the crystal's structure and ground state.", "Ho is calculated as trivalent, with its 4f electrons held in the core, so their moment and levels are left out. Its PAW file is pslibrary's, regenerated with an added f projector that was set by agreement with VASP."], "values": {"plasma_frequency_eV": 4.24, "rms_fermi_velocity_1e5_m_per_s": 6.08, "resistivity_times_mean_free_path_1e-16_ohm_m2": 17.7}, "structure": {"cell": {"a": 10.161}, "sites": [["Ho", "8a", 0.25, 0.25, 0.25], ["Be", "8b", 0, 0, 0], ["Be", "96i", 0, 0.1141, 0.1766]], "relaxed_in": "r²SCAN", "starting_structure": "a calculated one from the Materials Project"}, "ground_state": {"method": "r²SCAN", "program": "our DFT code", "energy_above_hull_meV_per_atom": 0, "magnetic_order_without_4f_moments": "none"}, "run_times": {"this_property": ["Our DFT code, r²SCAN single point with band energies, 9 runs (28 atoms, 6×6×6 k-mesh): from 5 s (bands at 35 k-points) to 17 s (bands at 320 k-points) on 16 vCPUs (AMD EPYC), summing to 1.7 min.", "BoltzTraP2, band interpolation and Boltzmann transport, 5 runs (28 atoms, 6 bands): from 7 s (35 irreducible k-points) to 14 s (511 irreducible k-points) on 4 vCPUs (Intel Xeon), summing to 46 s.", "Together these used 30 vCPU-minutes."]}}